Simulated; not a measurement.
{"formula": "Ho2O3", "space_group": "C2/m", "property": "band gap", "method": {"name": "HSE06, without phonons or spin–orbit coupling", "program": "our DFT code", "known_error": "In our tests on crystals other than halides to which it gave 4 to 6 eV, HSE06 missed 14 measured band gaps by 0.4 eV on average, nearly always too narrow, and 28 edges of absorption by as much, either way."}, "notes": ["HSE06's band edges were sought on its k-mesh, at points where the ground state's bands lie at or near their edges, and where its own levels pointed to a narrower gap. So a place that symmetry doesn't fix is usually taken from those bands, and is only rough.", "Real 4f levels can lie within the gap, and absorb light below it.", "Coordinates of k are in the reciprocal axes of the conventional cell.", "The remaining notes are on the crystal's structure and ground state.", "A real form can lie above another if it is made at high pressure or temperature. DFT can also misrank two forms, as r²SCAN puts rutile above anatase, and hcp Co above bcc.", "Ho is calculated as trivalent, with its 4f electrons held in the core, so their moment and levels are left out. Its PAW file is pslibrary's, regenerated with an added f projector that was set by agreement with VASP."], "caution": "The crystal's structure or ground state is in some doubt; see the notes after the results.", "structure": {"cell": {"a": 13.844, "b": 3.458, "c": 8.539, "beta": 100.11}, "sites": [["Ho", "4i", 0.1351, 0, 0.4868], ["Ho", "4i", 0.1908, 0, 0.1373], ["Ho", "4i", 0.4671, 0, 0.1866], ["O", "2a", 0, 0, 0], ["O", "4i", 0.029, 0, 0.6565], ["O", "4i", 0.2935, 0, 0.3767], ["O", "4i", 0.3253, 0, 0.0303], ["O", "4i", 0.3722, 0, 0.7178]], "relaxed_in": "r²SCAN", "starting_structure": "a calculated one from the Materials Project"}, "values": {"band_gap_eV": 5.63, "gap_type": "indirect", "valence_top_at": "Γ", "conduction_bottom_at": "zone-boundary point k = (1, 0, 0)", "least_direct_gap_eV": 5.84, "least_direct_gap_at": "near k = (0.88, 0, −0.06)"}, "measured": ["Measured on Ho2O3 (Ia-3): band gap 5.3 eV.", "Measured on Ho2O3 (Ia-3): band gap 5.42 eV."], "ground_state": {"method": "r²SCAN", "program": "our DFT code", "energy_above_hull_meV_per_atom": 31, "band_gap_eV": 4.63, "magnetic_order_without_4f_moments": "none"}, "notes_on_the_results": {"notes": ["The remaining notes are on the crystal's structure and ground state.", "The crystal lies 31 meV per atom above another structure of this formula, a measured one (COD 2101512) in space group Ia-3."]}, "run_times": {"this_property": ["Our DFT code, HSE06 single point with band energies (15 atoms, 36 k-points, bands at 5 k-points): 1.8 min on 16 vCPUs (AMD EPYC)."]}}